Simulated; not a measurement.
{"formula": "La6Mg23Bi", "space_group": "Fm-3m", "property": "optical response and colour of a metal", "method": {"name": "r²SCAN", "program": "dft", "known_error": "In our tests on 21 metals, its reflectance near 633 nm missed the measured one by 4 percentage points in the median, but by 19 to 28 in copper, TiN and AuAl₂, and in an earlier test by 38 in VN."}, "notes": ["The spectrum is that of independent particles, without local fields or spin–orbit coupling. The free electrons' damping isn't calculated, but taken as 0.1 eV. The transitions between bands are smeared by 0.1 eV, and their lifetimes, which would smooth peaks and dips, are left out.", "A reflectance is a flat surface's at normal incidence, and the colour is that of its mirror reflection in daylight. They and ε are means over polarisations. The film is free-standing and has that mean ε, and the sunlight is AM1.5G. The sphere is far smaller than the wavelength, and a value for a range is a mean over photon energy. The dip is the lowest clear local minimum from 390 to 750 nm, and its place is only rough.", "r²SCAN misplaces the f levels of La, so the transitions from or to them are unreliable.", "The lowest plasmon is taken as the first energy at which ε₁ rises through zero with an ε₂ under 2, or under 5 if that zero is sharp. The strongest peak of energy loss can lie far higher. Over 8 eV ε₁ often grazes zero, so the plasmon can be many eV wide, and another zero could have counted. Its energy hasn't been tested against measurement."], "structure": {"cell": {"a": 14.729}, "sites": [["La", "24e", 0.2801, 0, 0], ["Mg", "4a", 0, 0, 0], ["Mg", "24d", 0, 0.25, 0.25], ["Mg", "32f", 0.1243, 0.1243, 0.1243], ["Mg", "32f", 0.3284, 0.3284, 0.3284], ["Bi", "4b", 0.5, 0.5, 0.5]], "relaxed_in": "r²SCAN", "starting_structure": "a guess, made by putting other elements into another crystal's structure, and relaxing or resizing it with learned potentials"}, "values": {"unscreened_plasma_energy_of_free_electrons_eV": 1.93, "lowest_plasmon_eV": 10.7, "interband_onset_eV": null, "reflectance_percent": {"450 nm": 61, "550 nm": 66, "633 nm": 67, "650 nm": 66}, "permittivity_at_633_nm": {"ε1": -12, "ε2": 21}, "dip_in_reflectance": {"wavelength_nm": 420, "reflectance_percent": 55}, "interband_ε2": {"0.5 eV": 95, "0.75 eV": 71, "1 eV": 47, "1.25 eV": 34, "1.5 eV": 29, "2 eV": 20, "3 eV": 9.8, "5 eV": 2.8}, "plasmonic_quality_−ε1/ε2_at_633_nm": 0.56, "colour_CIELAB": {"L*": 85, "a*": 0, "b*": 5, "C*": 5}, "sunlight_absorbed_by_an_opaque_piece_percent": 34, "daylight_through_a_10_nm_film_percent": 26, "absorption_of_a_small_sphere_in_water_um2_per_um3": {"400 to 700 nm": 19, "700 to 1350 nm": 4.3}, "mean_interband_ε2_from_800_to_2500_nm": 53}, "ground_state": {"method": "r²SCAN", "program": "dft", "energy_above_hull_meV_per_atom": 0, "magnetic_order": "none"}, "notes_on_the_results": {"notes": ["The mean ε₁ first rises through zero at 0.26 eV, but with an ε₂ of 131 that is too damped to count as a plasmon. The lowest zero that is sharp, or has little loss, is the plasmon at 10.70 eV.", "The mean ε₂ of the transitions between bands is already over 1 at 0.3 eV, the lowest energy that is looked at, so no onset is given. A clear window, in which it stays under 1 just above the plasmon, is looked for only where the plasmon lies under 5 eV.", "The absorption of a small sphere of it in water has no strong, clear peak between 0.5 and 5 eV, but rises to 175 μm² per μm³ by 5 eV. The sphere's plasmon needs ε₁ near −3.5 and a small ε₂."]}, "run_times": {"this_property": ["r²SCAN single point with independent-particle optics (30 atoms, 5×5×5 k-mesh, 447 bands, k·p interpolation between the k-points): 1.7 min on 16 vCPUs (Intel Xeon)."]}}